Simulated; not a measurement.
{"formula": "Ba2InPbP", "space_group": "P2_1/m", "property": "electric field gradients and quadrupole couplings", "method": {"name": "r²SCAN+rVV10", "program": "dft", "known_error": "In our tests on 74 crystals, 83 quadrupole couplings of various elements lay typically 10% from the measured ones, and within 25% four times in five, though small ones can be far off."}, "notes": ["The gradients are for atoms at rest. Vzz is the tensor's principal value of largest size. A coupling is the size of eQVzz/h, for the isotope's tabulated quadrupole moment Q (Stone, IAEA, INDC(NDS)-0833, 2021). A site's number counts its element's sites in the structure's order.", "Spin–orbit coupling is left out, which can move the gradients at and beside In and Pb. In our tests it moved some heavy elements' by next to nothing, and Bi's in Bi₂Se₃ by over half.", "We haven't compared a gradient at Pb with measurement, so the known error doesn't cover it."], "caution": "Some of these results are doubtful; see the notes after them.", "structure": {"cell": {"a": 8.096, "b": 4.768, "c": 9.991, "beta": 106.52}, "sites": [["Ba", "2e", 0.1807, 0.25, 0.3908], ["Ba", "2e", 0.2299, 0.25, 0.9743], ["In", "2e", 0.519, 0.25, 0.7298], ["Pb", "2e", 0.6904, 0.25, 0.3037], ["P", "2e", 0.8388, 0.25, 0.8264]], "relaxed_in": "r²SCAN+rVV10", "starting_structure": "a calculated one from the Alexandria database"}, "values": {"sites": {"Ba1": {"Vzz_1e21_V_per_m2": 9.68, "asymmetry": 0.14, "isotope": "137Ba", "quadrupole_coupling_size_MHz": 55.2, "highest_NQR_line_MHz": 27.7}, "Ba2": {"Vzz_1e21_V_per_m2": 2.98, "asymmetry": 0.16, "isotope": "137Ba", "quadrupole_coupling_size_MHz": 17.0, "highest_NQR_line_MHz": 8.55}, "In": {"Vzz_1e21_V_per_m2": 21.0, "asymmetry": 0.34, "Vzz_axis": "along c", "isotope": "115In", "quadrupole_coupling_size_MHz": 391, "highest_NQR_line_MHz": 64.6}, "Pb": {"Vzz_1e21_V_per_m2": -20.8, "asymmetry": 0.47}, "P": {"Vzz_1e21_V_per_m2": 5.13, "asymmetry": 0.59}}}, "ground_state": {"method": "r²SCAN+rVV10", "program": "dft", "energy_above_hull_meV_per_atom": 32, "magnetic_order": "none"}, "notes_on_the_results": {"notes": ["By Löwdin's projections, In's p orbital along the axis of Vzz holds 0.59 electrons, and the two across it 0.69 each on average. These counts move charge from anions to cations, so they compare only between sites with like neighbours, and to about 0.03 electron. In our tests an imbalance of under 0.2 electron followed the gradient poorly.", "At Ba1, Ba2, Pb and P, a coarser mesh of k-points may change the gradient by up to a quarter, or by 0.04 × 10²¹ V/m² where it is small.", "The remaining notes are on the crystal's structure and ground state.", "The ground state's bands, in r²SCAN+rVV10, touch or overlap only slightly, and that functional can close a real gap.", "Spin–orbit coupling takes the ground state's density of states at the Fermi level from 0.03 to 0.07 per eV per atom."]}, "run_times": {"this_property": ["r²SCAN+rVV10 single point with electric field gradients, 2 runs (10 atoms): 19 s (540 k-points) and 72 s (1,120 k-points) on 16 vCPUs.", "r²SCAN+rVV10 single point (10 atoms, 240 k-points): 22 s on 16 vCPUs (Intel Xeon).", "Together these used 30 vCPU-minutes."]}}